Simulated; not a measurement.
{"formula": "WMnRh2", "space_group": "I4/mmm", "property": "magnetic ground state among collinear orders", "method": {"name": "r²SCAN", "program": "dft", "known_error": "On metals of V to Ni other than oxides and halides in our tests, it told rightly whether a magnet has a net moment or is an antiferromagnet in 82 of 96, made strong magnets' net moments 14% too large on average, and gave moments to 13 of 22 that have no magnetic order. Its competing phases and elements may have used any of our builds. Put on one zero, their energies agreed within 0.13 meV per atom in nine of ten, but about one magnetic run in fifty ended in another state."}, "notes": ["The moments are spins alone, and a site's is that within a sphere whose radius is about 0.4 of its atom's shortest bond.", "The values with spin–orbit coupling rest on a further run, with no atom moved and the spins started along c. All the others leave it out.", "Plain r²SCAN's moments in the antiferromagnetic metals that we tested were about right where the measured ones are large, but 1 to 2 μB too high where those are about 2 μB or less. Plain r²SCAN also gives moments, small or large, to many metals that have no magnetic order."], "caution": "Some of these results are doubtful; see the notes after them.", "values": {"magnetic_order": "antiferromagnetic", "kind_of_order_is_decided_in_this_method": true, "net_moment_μB_per_formula_unit": 0.0, "site_moments_μB": {"Mn": [3.55, -3.55]}, "with_spin_orbit": {"sizes_of_spin_moments_μB": {"Mn": 3.55}}, "without_it_on_the_same_k_points": {"sizes_of_spin_moments_μB": {"Mn": 3.55}}, "list_of_orders": [{"order": "the ground state's order (spins opposed in all of the Mn–Mn pairs at 3.93 Å, half at 4.61 Å and all at 7.36 Å)", "energy_meV_per_magnetic_atom": -86}, {"order": "spins opposed in none of the Mn–Mn pairs at 3.93 Å, all at 4.61 Å and none at 7.36 Å", "energy_meV_per_magnetic_atom": -66}, {"order": "spins opposed in all of the Mn–Mn pairs at 3.93 Å, half at 4.61 Å and none at 7.36 Å", "energy_meV_per_magnetic_atom": -56}, {"order": "spins opposed in half of the Mn–Mn pairs at 3.93 Å, 3/4 at 4.61 Å and none at 7.36 Å", "energy_meV_per_magnetic_atom": -40}, {"order": "parallel spins", "energy_meV_per_magnetic_atom": 0}]}, "structure": {"cell": {"a": 3.907, "c": 7.39}, "sites": [["W", "2a", 0, 0, 0], ["Mn", "2b", 0, 0, 0.5], ["Rh", "4d", 0, 0.5, 0.25]], "relaxed_in": "r²SCAN", "starting_structure": "a calculated one from the Alexandria database"}, "ground_state": {"method": "r²SCAN", "program": "dft", "energy_above_hull_meV_per_atom": 70}, "notes_on_the_results": {"notes": ["By their coarse meshes of k-points, the list's energies can be several meV off.", "Spins are opposed in all of the Mn–Mn pairs at 3.91 Å and in half at 4.61 Å. The spins form (111) layers 1.3 Å apart, two up and two down.", "This is the lowest state found from seven collinear starts. The list's distances and energies, per Mn, are from rougher runs with fewer k-points, on the structure relaxed from parallel spins. With the two compared states relaxed and with the full k-points, this state lies 93 meV per Mn below parallel spins. The list leaves out further states, from +51 up."]}}